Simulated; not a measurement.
{"material": "amorphous Si₆₃B₃₇ oxynitride with 12% N", "family": "silicate glasses and oxynitrides", "design": {"base": "B", "second": "Si", "second_percent": 63, "third": null, "third_percent": 0, "fourth": null, "fourth_percent": 0, "nitrogen": 12}, "nominal_atomic_percent": {"B": 13.64, "N": 7.58, "O": 55.55, "Si": 23.23}, "method": "One cell of this glass, which learned potentials quenched from the melt and DFT then relaxed. One cell's values scatter about the glass's. Springs kept the hot anions from pairing. So fast a quench leaves more disorder than a real glass has, and the composition may really crystallise or unmix. VASP then calculated the cells in r²SCAN+rVV10 at one k-point, without spin. A cell counts as relaxed if no force is over 0.15 eV/Å. A learned potential proposes how the ions follow a strain or a field, and directions in which it slides are pinned. That can leave one cell's modulus a fifth too high. The moduli are Voigt's averages, an upper bound. Neighbours are counted within 1.32 times the cation's usual distance to its three nearest anions, and their means are over the cations. The mean bond length averages each kind of bond's median. The formation energy is from the elements' crystals and molecules, whose runs had their own cutoff and k-meshes, with no correction. The electrons' responses are plain r²SCAN's. The spectrum is of independent electrons on a finer mesh, with the empty bands raised by HSE06's shift. Tauc's line is fitted where α is 30,000 to 200,000 per cm, and no gap is given where it ends well below the cells' lowest transitions. The index is at 633 nm, from ε∞ in a finite field, with that spectrum's dispersion.", "check_against_measurements": {"summary": "Against measurements on dense films and bulk glasses of oxides and oxynitrides, this method's mean error, and its root-mean-square error in a change, were: density 1% low and 5% (45 cases); Young's modulus 18% low and 21% (29 cases); index 1% high and 3% (34 cases); dielectric constant κ 3% low and 37% (76 cases); Tauc gap 13% low and 23% (31 cases, and 1 with no value). Over amorphous materials of all sorts, they were 1% high and 2% for 50 bond lengths, and 1% high and 13% for 53 coordination numbers. No formation energy or thermal conductivity was compared.", "properties": {"density": {"bar": "met", "least_change_taken_as_resolved": "12%"}, "Young's modulus": {"bar": "missed, with an error in a change of 21% (23% among films), against a bar of 11% and 64% for predicting no change", "least_change_taken_as_resolved": "26%"}, "refractive index": {"bar": "missed, with an error in a change of 4.1% among films, against a bar of 3.5% and 19% for predicting no change", "least_change_taken_as_resolved": "7%"}, "dielectric constant κ": {"bar": "missed, with an error in a change of 37% (45% among films), against a bar of 15% and 90% for predicting no change", "least_change_taken_as_resolved": "57%"}, "Tauc gap": {"bar": "missed, with an error in a change of 23%, against a bar of 9% and 39% for predicting no change", "least_change_taken_as_resolved": "26%"}, "mean bond length": {"bar": "missed, with an error in a change of 2.7% among films, against a bar of 2% and 22% for predicting no change", "least_change_taken_as_resolved": "4%"}, "mean coordination number": {"bar": "missed, with an error in a change of 13% (15% among films), against a bar of 10% and 69% for predicting no change", "least_change_taken_as_resolved": "17%"}}}, "caution": "Some of these results are doubtful; see the notes after them.", "atoms_in_the_cell": {"B": 13, "N": 7, "O": 55, "Si": 23}, "density_g_per_cm3": 2.149, "youngs_modulus_gpa": 63.192, "mean_coordination": 3.639, "mean_bond_length_angstrom": 1.561, "formation_energy_ev_per_atom": -2.537, "bulk_modulus_gpa": 36.026, "shear_modulus_gpa": 26.163, "failures": [], "structure_from_the_learned_potential": {"cubic_cell_side_angstrom": 11.131, "positions_angstrom": {"B": [[10.312, 4.54, 2.858], [1.931, 1.094, 9.835], [8.132, 5.505, 1.932], [10.271, 9.797, 0.002], [6.362, 7.845, 5.492], [8.657, 7.828, 9.697], [6.699, 5.602, 6.934], [2.322, 10.319, 6.458], [3.919, 1.175, 6.444], [4.874, 7.538, 10.058], [10.3, 0.055, 1.748], [0.693, 0.19, 7.946], [11.07, 7.954, 9.904]], "N": [[1.271, 2.25, 2.372], [5.428, 8.518, 10.639], [5.398, 4.936, 7.484], [9.341, 5.569, 2.773], [2.771, 6.778, 4.793], [1.819, 4.141, 0.307], [0.031, 8.675, 0.019]], "O": [[7.842, 5.017, 7.412], [8.543, 1.163, 9.5], [3.811, 2.517, 6.74], [6.112, 4.888, 10.277], [8.132, 8.789, 10.503], [6.307, 2.767, 6.198], [8.038, 6.671, 9.37], [7.346, 8.916, 5.952], [8.736, 8.088, 3.498], [10.338, 10.534, 9.993], [8.522, 4.089, 9.756], [6.759, 2.429, 10.86], [5.075, 0.5, 6.325], [9.718, 10.185, 5.402], [2.879, 0.162, 2.57], [1.094, 10.021, 4.22], [6.638, 10.927, 10.793], [6.237, 7.856, 4.033], [7.847, 4.388, 1.179], [3.869, 3.915, 9.531], [7.28, 6.563, 1.92], [7.67, 0.494, 6.184], [9.529, 10.321, 1.073], [10.244, 5.462, 8.206], [11.056, 7.801, 2.52], [8.789, 10.121, 7.87], [2.705, 9.064, 6.402], [3.644, 9.273, 4.066], [0.857, 10.524, 6.744], [2.774, 0.441, 6.267], [6.921, 9.13, 1.718], [10.222, 3.398, 3.572], [1.087, 6.552, 6.922], [1.569, 4.684, 4.997], [9.887, 1.028, 2.597], [10.451, 5.691, 10.955], [0.969, 7.261, 9.354], [9.918, 8.009, 9.172], [10.664, 0.859, 7.985], [1.641, 6.696, 0.867], [1.553, 4.816, 8.833], [4.379, 4.391, 5.044], [0.427, 4.781, 2.191], [10.865, 6.668, 4.731], [0.101, 1.223, 4.79], [6.265, 1.241, 8.465], [5.039, 8.09, 6.036], [3.004, 4.491, 2.853], [0.515, 11.036, 1.51], [1.822, 2.336, 9.356], [1.657, 0.084, 8.899], [6.807, 6.543, 6.004], [4.321, 6.532, 9.435], [2.13, 8.951, 1.939], [2.341, 0.874, 0.003]], "Si": [[1.83, 0.837, 1.544], [6.422, 1.269, 6.834], [6.738, 9.338, 0.096], [4.976, 5.033, 9.14], [2.437, 9.859, 3.217], [6.984, 1.123, 9.938], [3.649, 8.208, 5.306], [4.957, 3.679, 6.403], [9.483, 0.081, 8.833], [1.174, 6.255, 5.367], [7.321, 3.958, 10.832], [8.303, 10.111, 6.299], [9.961, 7.06, 3.417], [3.073, 5.081, 4.402], [0.046, 10.785, 5.199], [0.605, 6.023, 8.358], [0.672, 5.454, 0.499], [7.245, 7.954, 2.807], [0.937, 8.076, 1.319], [10.972, 1.981, 3.369], [1.829, 3.806, 1.98], [8.73, 5.319, 8.72], [2.295, 3.817, 9.826]]}}, "structure_relaxed_by_dft": {"cubic_cell_side_angstrom": 11.089, "positions_angstrom": {"B": [[10.257, 4.536, 2.855], [1.929, 1.064, 9.815], [8.086, 5.499, 1.935], [10.221, 9.761, 0.038], [6.359, 7.789, 5.49], [8.612, 7.804, 9.637], [6.699, 5.545, 6.9], [2.318, 10.246, 6.472], [3.903, 1.165, 6.423], [4.825, 7.552, 9.991], [10.231, 0.026, 1.803], [0.691, 0.161, 7.939], [11.045, 7.955, 9.853]], "N": [[1.237, 2.239, 2.386], [5.307, 8.565, 10.59], [5.382, 4.91, 7.446], [9.298, 5.576, 2.755], [2.771, 6.754, 4.751], [1.79, 4.102, 0.29], [0.058, 8.667, 0.011]], "O": [[7.818, 4.922, 7.391], [8.498, 1.222, 9.424], [3.798, 2.51, 6.71], [6.116, 4.914, 10.23], [8.052, 8.731, 10.461], [6.289, 2.763, 6.119], [8.012, 6.642, 9.281], [7.326, 8.861, 5.939], [8.688, 8.095, 3.456], [10.236, 10.528, 10.007], [8.52, 4.071, 9.744], [6.7, 2.44, 10.806], [5.059, 0.496, 6.254], [9.697, 10.105, 5.396], [2.877, 0.168, 2.59], [1.118, 9.957, 4.223], [6.62, 10.901, 10.713], [6.2, 7.816, 4.026], [7.809, 4.369, 1.193], [3.881, 3.9, 9.508], [7.229, 6.554, 1.899], [7.657, 0.485, 6.135], [9.473, 10.238, 1.127], [10.225, 5.438, 8.145], [11.023, 7.804, 2.497], [8.734, 10.092, 7.861], [2.713, 8.997, 6.412], [3.674, 9.254, 4.089], [0.852, 10.442, 6.74], [2.758, 0.419, 6.312], [6.839, 9.113, 1.698], [10.171, 3.403, 3.582], [1.114, 6.524, 6.875], [1.556, 4.666, 4.93], [9.818, 1.015, 2.634], [10.414, 5.687, 10.878], [0.981, 7.259, 9.289], [9.88, 8.009, 9.137], [10.633, 0.85, 7.963], [1.647, 6.665, 0.85], [1.57, 4.796, 8.789], [4.365, 4.379, 5.002], [0.415, 4.767, 2.17], [10.825, 6.679, 4.703], [0.112, 1.203, 4.806], [6.22, 1.264, 8.396], [5.038, 8.011, 6.057], [3.004, 4.475, 2.804], [0.497, 10.97, 1.567], [1.865, 2.297, 9.297], [1.636, 0.036, 8.907], [6.838, 6.491, 5.978], [4.312, 6.525, 9.368], [2.174, 8.9, 1.944], [2.307, 0.874, 0.038]], "Si": [[1.805, 0.824, 1.574], [6.406, 1.269, 6.762], [6.67, 9.313, 0.075], [4.971, 5.025, 9.099], [2.466, 9.815, 3.223], [6.942, 1.147, 9.867], [3.659, 8.16, 5.305], [4.938, 3.667, 6.356], [9.435, 0.104, 8.809], [1.173, 6.238, 5.319], [7.298, 3.957, 10.798], [8.279, 10.057, 6.281], [9.919, 7.069, 3.389], [3.067, 5.068, 4.346], [0.062, 10.714, 5.195], [0.627, 6.005, 8.311], [0.665, 5.428, 0.488], [7.189, 7.945, 2.783], [0.965, 8.056, 1.307], [10.908, 1.976, 3.396], [1.813, 3.778, 1.965], [8.719, 5.278, 8.676], [2.301, 3.784, 9.778]]}}, "notes_on_the_results": {"known_limit": "Over the 6 cells of amorphous Si₆₃B₃₇ oxynitride with 12% N, 5 of the 82 B atoms have only two neighbours. The learned potential's fast quench often leaves such atoms, so boron's coordination here, and the properties that depend on it, needn't be a real glass's."}, "run_times": ["melt and quench on the learned potential PET-MAD-S 1.6 (with VASP's single points, to correct its pressure), 6 runs (98 to 103 atoms): 5,316 to 6,626 s each on 4 vCPUs (AMD EPYC).", "r²SCAN+rVV10 relaxation in VASP, 6 runs (98 to 103 atoms): 258 to 943 s each on 16 vCPUs (AMD EPYC, Intel Xeon).", "r²SCAN response to a field in VASP, 4 runs (98 to 103 atoms): 578 to 1,351 s each on 16 vCPUs (AMD EPYC, Intel Xeon).", "r²SCAN+rVV10 force constants in VASP, 4 runs (98 to 103 atoms): 548 to 844 s each on 16 vCPUs (AMD EPYC).", "r²SCAN+rVV10 elastic constants in VASP, 6 runs (98 to 103 atoms): 566 to 1,457 s each on 16 vCPUs (AMD EPYC, Intel Xeon).", "HSE06 levels in VASP, 4 runs (98 to 103 atoms): 143 to 188 s each on 16 vCPUs (AMD EPYC).", "r²SCAN optical spectrum in VASP, 4 runs (98 to 103 atoms): 466 to 662 s each on 16 vCPUs (AMD EPYC).", "r²SCAN response to a field in VASP (again, by damped steps, as the Born charges had missed their sum rule), 2 runs (98 to 103 atoms): 1,045 to 1,869 s each on 16 vCPUs (AMD EPYC, Intel Xeon)."]}